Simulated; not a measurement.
{"material": "amorphous SiO₂/largely crystalline HfO₂ with an oxide layer of 50% Gd and 50% Yb", "family": "dipole layers between amorphous silica and largely crystalline hafnia", "design": {"dopant": "Gd", "codopant": "Yb", "share": 50}, "added_cations_1e14_per_cm2": {"Gd": 3.63, "Yb": 3.63}, "method": "Learned potentials made this structure. NEP89 quenched the two films, and PET-MAD relaxed them, and then, with every mass set to 25 u, melted the middle of the stack at 5000 K, held it at 3200 K for 4.5 ps, cooled it to 1400 K in 9 ps and then to 100 K, and relaxed it. r²SCAN in VASP at 420 eV (PAW, Γ point, dipole correction) then relaxed it for up to 12 steps, towards 0.12 eV/Å. Atoms tagged 0 stayed where the potentials put them, and those tagged 2 moved as one body. A threshold shift is the vacuum step of a blank, which is the same stack with a layer of HfO₂, less this stack's. The learned potential is poor for open 4f shells, so it melted Y in place of Gd, and only the DFT relaxation tells the two apart. There Gd is trivalent, with its 4f electrons held in the core, so their levels are left out of the gap. The learned potential is poor for open 4f shells, so it melted Lu in place of Yb, and only the DFT relaxation tells the two apart. There Yb is trivalent, with its 4f electrons held in the core, so their levels are left out of the gap. Our DFT code has no PAW file of Eu, Gd or Yb with 4f in the core, so VASP calculated these cells. The undoped ones are our DFT code's.", "check_against_measurements": "This method missed its check: for six elements, differences between mean shifts were 0.32 V off, where 0.25 was allowed and predicting no change gives 0.44. That supports a large change's direction, and not its size. The other quantities are unchecked. Measured with Gd alone, in other stacks: about −0.35 V from a cap of unknown dose, though +0.11 V without the gate's silicon overlayer (Caraveo-Frescas et al., Applied Physics Letters, 2012). No measured shift was compared for Yb.", "limits": "There is no silicon channel, gate metal or fixed charge, and the layer was put at the interface by hand. The potentials have no explicit long-range electrostatics. PET-MAD's energies favour large dipoles more than r²SCAN's do, so it probably exaggerates differences between layers. The slab's free faces can set its gap. The melt's height is fixed by an assumed volume for each oxide, which the added thickness mostly repeats.", "note": "This is one small glass. Its step scatters from glass to glass by 0.6 to 1.2 V, depending on the layer, so only the mean of many is a prediction. A state's shares are of its weight inside VASP's PAW spheres, and another division would give other shares.", "zero_of_the_shifts": "The blank only adds HfO₂ to HfO₂, which should shift nothing, yet its vacuum step lies 0.26 ± 0.05 V from that of the stack with no layer, for an unknown cause. So the zero of these shifts is unsure by about that much, and those from the blank were mostly more negative than the measured ones.", "threshold_shift_of_all_cells_V": {"mean": -0.424, "standard_error": 0.083, "cells": 128, "mean_from_the_stack_with_no_layer": -0.159}, "r2SCAN": {"vacuum_step_hafnia_less_silica_eV": -0.804, "slab_gap_eV": 4.352, "highest_filled_state_shares": {"O": 0.92, "Si": 0.0, "Hf": 0.04, "Gd": 0.03, "Yb": 0.02}, "lowest_empty_state_shares": {"O": 0.14, "Si": 0.0, "Hf": 0.85, "Gd": 0.0, "Yb": 0.0}, "threshold_shift_V": -0.823, "largest_force_left_eV_per_angstrom": 0.194, "dopants": {"Gd": {"effective_coordination_number": 5.11, "oxygen_bond_angstrom": 2.284, "share_of_its_oxygens_on_Si": 0.35, "share_of_its_oxygens_on_Hf": 0.75}, "Yb": {"effective_coordination_number": 5.08, "oxygen_bond_angstrom": 2.16, "share_of_its_oxygens_on_Si": 0.38, "share_of_its_oxygens_on_Hf": 0.62}}, "Si_O_Si_bridges": 42, "oxygens_on_one_Si": 12, "O_O_bonds": 0}, "structure_from_the_learned_potentials": {"cell_angstrom": [10.5, 10.5, 29.0], "elements": "O O O Si O Si Si Si O O O O O O Si O Si Si O O O O O O Si O Si O O Si Si Si O Si O O O Si Si O O O O O O O O Si O O O Si O Si O O O O O O Si O Si O Si O Si O Si O Si O O O O O O O Hf O O O O O O Hf Hf Hf O Hf O Hf O O Hf O O O O O O O O O O Hf O O Hf O O O O Hf O Hf Hf O O O O Hf O Hf O O Hf O O O Hf Hf O O Hf Hf Hf Hf O Hf Hf O O Hf Gd Gd Yb Yb O Gd O O Yb O O O O O O Yb Gd O O O", "tags": "10100011111111100111100011000101010111110011101110101110000000100111000011211211212212221111122212121121122211221111222221211221111121222221222111111111111111111111", "positions_angstrom": [[6.005, 7.223, 11.172], [4.009, 0.845, 5.664], [1.125, 1.154, 11.443], [4.506, 9.771, 5.779], [3.148, 3.468, 6.131], [2.521, 4.906, 6.727], [2.806, 4.992, 9.624], [9.048, 2.971, 9.199], [3.438, 2.945, 18.603], [9.073, 4.411, 12.377], [9.591, 1.602, 12.988], [10.109, 9.016, 12.178], [2.354, 9.468, 11.765], [8.76, 6.816, 11.898], [3.962, 4.436, 14.911], [4.399, 2.02, 8.024], [7.486, 9.611, 5.97], [4.043, 2.213, 9.624], [4.745, 3.023, 14.65], [3.424, 0.832, 10.191], [7.477, 9.217, 11.93], [7.993, 0.663, 5.829], [10.472, 0.589, 6.213], [8.596, 8.468, 5.556], [5.994, 8.861, 11.342], [6.111, 5.025, 9.51], [9.773, 7.464, 6.112], [3.448, 8.718, 5.067], [9.188, 4.302, 8.241], [2.619, 0.576, 11.585], [3.411, 1.947, 6.726], [7.881, 5.416, 12.604], [0.634, 7.739, 5.222], [0.083, 2.275, 11.91], [2.069, 1.305, 7.384], [5.942, 0.621, 15.285], [2.378, 4.04, 15.014], [8.772, 8.42, 11.437], [1.121, 8.476, 11.651], [7.702, 3.04, 10.041], [2.666, 6.396, 6.019], [0.243, 10.16, 8.609], [8.908, 8.589, 9.836], [2.977, 3.397, 9.899], [1.326, 5.344, 10.043], [9.349, 5.873, 6.039], [5.803, 9.6, 9.885], [0.844, 4.013, 14.413], [0.889, 8.078, 10.084], [8.902, 1.745, 8.107], [5.302, 2.664, 10.546], [9.834, 4.478, 6.752], [3.862, 6.008, 10.383], [6.418, 3.819, 10.554], [10.146, 2.847, 10.414], [1.863, 9.152, 6.908], [10.144, 7.732, 7.688], [6.03, 9.548, 5.197], [9.42, 3.087, 5.947], [0.948, 4.583, 6.901], [9.185, 1.55, 6.507], [3.348, 5.159, 8.085], [5.367, 6.397, 9.914], [7.209, 9.273, 7.533], [2.166, 7.961, 5.793], [6.583, 4.631, 11.97], [10.312, 8.643, 9.006], [7.518, 6.063, 14.032], [1.078, 0.036, 7.269], [4.611, 9.432, 7.376], [5.838, 8.989, 8.331], [5.655, 7.423, 8.719], [5.936, 2.521, 18.063], [6.253, 5.984, 18.022], [1.643, 4.332, 23.88], [8.628, 7.192, 19.414], [6.046, 7.857, 20.249], [4.082, 0.823, 23.93], [9.586, 0.757, 18.4], [8.177, 4.175, 19.249], [1.678, 2.585, 21.924], [3.265, 9.034, 14.972], [1.642, 0.832, 23.877], [6.894, 7.826, 23.881], [0.344, 0.712, 20.211], [5.519, 4.326, 22.407], [0.271, 4.328, 22.405], [8.188, 6.075, 23.505], [2.716, 8.795, 18.322], [7.013, 2.68, 19.83], [0.244, 5.501, 14.275], [6.832, 6.092, 16.034], [8.915, 9.652, 14.86], [4.085, 4.325, 23.931], [5.519, 0.824, 22.408], [9.332, 0.828, 23.933], [3.312, 0.627, 16.839], [1.68, 9.576, 21.923], [0.57, 7.932, 20.188], [9.335, 4.327, 23.93], [0.162, 2.397, 18.147], [5.742, 9.995, 18.079], [9.651, 2.58, 22.115], [2.964, 0.666, 19.831], [0.122, 5.99, 17.951], [8.186, 9.574, 23.506], [9.656, 9.58, 22.117], [4.403, 2.574, 22.117], [6.856, 9.658, 19.685], [0.579, 4.259, 20.312], [6.929, 6.077, 21.921], [9.654, 6.077, 22.111], [0.39, 9.738, 18.065], [4.417, 7.8, 14.023], [8.424, 7.295, 16.422], [2.018, 9.435, 16.544], [8.185, 2.577, 23.508], [4.404, 9.574, 22.115], [6.93, 9.571, 21.924], [6.894, 4.329, 23.877], [1.644, 7.825, 23.874], [4.594, 4.58, 18.391], [1.68, 6.073, 21.918], [9.79, 7.831, 17.916], [4.984, 9.054, 12.58], [4.404, 6.074, 22.114], [0.268, 0.83, 22.407], [4.798, 4.857, 16.3], [5.686, 0.861, 20.269], [5.688, 4.338, 20.214], [4.363, 1.023, 18.487], [1.666, 9.612, 19.787], [9.336, 7.825, 23.927], [8.149, 1.017, 19.73], [0.271, 7.826, 22.402], [5.522, 7.824, 22.408], [2.935, 6.074, 23.503], [2.934, 2.576, 23.506], [4.084, 7.824, 23.931], [7.138, 6.099, 19.814], [2.936, 9.573, 23.505], [6.928, 2.575, 21.925], [6.891, 0.825, 23.877], [9.821, 0.971, 14.881], [9.902, 7.592, 14.484], [6.572, 2.576, 15.95], [0.348, 5.429, 11.855], [1.424, 6.038, 19.69], [8.331, 9.462, 18.181], [9.643, 4.144, 17.414], [3.364, 1.161, 12.833], [1.281, 7.225, 12.634], [3.918, 0.924, 14.759], [0.954, 3.464, 12.787], [10.429, 3.063, 15.336], [7.794, 4.348, 16.201], [8.559, 1.327, 16.572], [1.07, 0.324, 15.336], [5.832, 7.831, 15.378], [1.634, 2.504, 19.738], [7.124, 9.573, 16.203], [4.115, 5.801, 14.026], [3.316, 5.794, 18.971], [0.594, 8.023, 16.159]]}, "structure_after_r2SCAN": {"cell_angstrom": [10.5, 10.5, 29.0], "elements": "O O O Si O Si Si Si O O O O O O Si O Si Si O O O O O O Si O Si O O Si Si Si O Si O O O Si Si O O O O O O O O Si O O O Si O Si O O O O O O Si O Si O Si O Si O Si O Si O O O O O O O Hf O O O O O O Hf Hf Hf O Hf O Hf O O Hf O O O O O O O O O O Hf O O Hf O O O O Hf O Hf Hf O O O O Hf O Hf O O Hf O O O Hf Hf O O Hf Hf Hf Hf O Hf Hf O O Hf Gd Gd Yb Yb O Gd O O Yb O O O O O O Yb Gd O O O", "tags": "10100011111111100111100011000101010111110011101110101110000000100111000011211211212212221111122212121121122211221111222221211221111121222221222111111111111111111111", "positions_angstrom": [[5.724, 7.328, 11.296], [4.009, 0.845, 5.664], [1.108, 0.974, 11.199], [4.506, 9.771, 5.779], [3.148, 3.468, 6.131], [2.521, 4.906, 6.727], [2.785, 4.951, 9.594], [9.051, 2.969, 9.179], [3.671, 2.764, 18.216], [9.153, 4.307, 12.279], [9.685, 1.474, 12.856], [10.187, 8.887, 12.087], [2.439, 9.364, 11.654], [8.781, 6.71, 11.643], [4.269, 4.167, 14.566], [4.399, 2.02, 8.024], [7.486, 9.611, 5.97], [4.055, 2.196, 9.617], [5.026, 2.764, 14.227], [3.494, 0.773, 10.126], [7.535, 9.113, 11.902], [7.993, 0.663, 5.829], [10.472, 0.589, 6.213], [8.596, 8.468, 5.556], [6.006, 8.982, 11.36], [6.095, 5.096, 9.552], [9.773, 7.464, 6.112], [3.448, 8.718, 5.067], [9.188, 4.302, 8.241], [2.614, 0.486, 11.465], [3.411, 1.947, 6.726], [8.018, 5.375, 12.464], [0.634, 7.739, 5.222], [0.158, 2.137, 11.764], [2.069, 1.305, 7.384], [6.372, 0.459, 14.898], [2.682, 3.834, 14.748], [8.826, 8.344, 11.361], [1.196, 8.37, 11.543], [7.7, 3.068, 10.004], [2.666, 6.396, 6.019], [0.243, 10.16, 8.609], [8.921, 8.619, 9.781], [2.965, 3.362, 9.885], [1.286, 5.3, 9.908], [9.349, 5.873, 6.039], [5.846, 9.631, 9.87], [1.127, 3.786, 14.242], [0.947, 8.031, 9.973], [8.902, 1.745, 8.107], [5.306, 2.689, 10.526], [9.834, 4.478, 6.752], [3.8, 5.985, 10.383], [6.423, 3.841, 10.532], [10.18, 2.806, 10.335], [1.863, 9.152, 6.908], [10.144, 7.732, 7.688], [6.03, 9.548, 5.197], [9.42, 3.087, 5.947], [0.948, 4.583, 6.901], [9.185, 1.55, 6.507], [3.348, 5.159, 8.085], [5.294, 6.441, 9.947], [7.209, 9.273, 7.533], [2.166, 7.961, 5.793], [6.649, 4.652, 11.935], [10.328, 8.645, 8.98], [7.78, 6.079, 13.877], [1.078, 0.036, 7.269], [4.611, 9.432, 7.376], [5.838, 8.989, 8.331], [5.655, 7.423, 8.719], [6.172, 2.37, 17.738], [6.427, 5.836, 17.741], [1.871, 4.227, 23.552], [8.869, 6.892, 19.076], [6.296, 7.756, 19.935], [4.31, 0.718, 23.602], [9.831, 0.626, 18.172], [8.366, 4.024, 18.983], [1.906, 2.48, 21.596], [3.478, 8.654, 14.715], [1.87, 0.727, 23.549], [7.123, 7.721, 23.553], [0.593, 0.603, 19.938], [5.748, 4.221, 22.079], [0.499, 4.224, 22.077], [8.416, 5.97, 23.177], [2.966, 8.636, 18.061], [7.204, 2.537, 19.526], [0.52, 5.274, 14.126], [7.122, 5.972, 15.844], [9.21, 9.478, 14.666], [4.313, 4.22, 23.603], [5.747, 0.719, 22.08], [9.56, 0.723, 23.605], [3.71, 0.389, 16.396], [1.908, 9.472, 21.595], [0.759, 7.836, 19.825], [9.563, 4.222, 23.603], [0.413, 2.242, 17.889], [6.031, 9.894, 17.787], [9.879, 2.475, 21.787], [3.199, 0.545, 19.446], [0.451, 5.902, 17.693], [8.414, 9.47, 23.178], [9.884, 9.475, 21.789], [4.631, 2.47, 21.79], [7.089, 9.574, 19.411], [0.846, 4.165, 19.967], [7.158, 5.972, 21.594], [9.882, 5.972, 21.784], [0.685, 9.674, 17.772], [4.705, 7.555, 13.74], [8.677, 7.174, 16.253], [2.304, 9.267, 16.257], [8.413, 2.472, 23.18], [4.632, 9.469, 21.787], [7.159, 9.466, 21.596], [7.122, 4.224, 23.55], [1.872, 7.721, 23.546], [4.859, 4.373, 18.029], [1.908, 5.969, 21.591], [10.102, 7.723, 17.749], [5.094, 9.341, 12.649], [4.633, 5.97, 21.787], [0.496, 0.725, 22.08], [5.153, 4.54, 15.949], [5.883, 0.76, 19.952], [5.886, 4.197, 19.898], [4.604, 0.877, 18.11], [1.913, 9.512, 19.477], [9.564, 7.72, 23.599], [8.365, 0.91, 19.47], [0.499, 7.721, 22.075], [5.751, 7.719, 22.08], [3.163, 5.969, 23.175], [3.162, 2.471, 23.178], [4.312, 7.719, 23.603], [7.315, 5.962, 19.518], [3.164, 9.468, 23.177], [7.156, 2.47, 21.597], [7.119, 0.72, 23.55], [10.081, 0.795, 14.707], [10.145, 7.421, 14.338], [6.843, 2.465, 15.594], [0.448, 5.261, 11.783], [1.744, 5.943, 19.389], [8.635, 9.296, 18.054], [9.906, 4.058, 17.262], [3.241, 1.17, 12.723], [1.351, 7.097, 12.492], [4.356, 0.506, 14.292], [1.096, 3.283, 12.596], [10.731, 2.827, 15.162], [8.098, 4.259, 15.943], [8.834, 1.108, 16.368], [1.313, 0.068, 15.055], [6.054, 7.652, 15.12], [1.897, 2.391, 19.414], [7.419, 9.409, 15.969], [4.4, 5.575, 13.735], [3.566, 5.578, 18.565], [0.862, 7.86, 15.996]]}, "run_times": ["melt and quench of 2 cells with the learned potential PET-MAD, 64 runs (164 atoms): 2,868 to 4,470 s each on 4 vCPUs (AMD EPYC, Intel Xeon).", "r²SCAN relaxation in VASP, 128 runs (164 atoms): 917 to 5,126 s each on 16 vCPUs (AMD EPYC, Intel Xeon).", "HSE06 single point in VASP, 4 runs (164 atoms): 1,371 to 2,022 s each on 16 vCPUs (AMD EPYC, Intel Xeon)."]}